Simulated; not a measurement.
{"formula": "DyVO4", "space_group": "I4_1/a", "property": "lattice thermal conductivity", "of": {"temperature_K": 300}, "method": {"name": "the phonons' Boltzmann equation with three-phonon, four-phonon and isotope scattering, and wave-like tunnelling between branches, on forces from r²SCAN", "program": "Our DFT code, phono3py 4.13 and FourPhonon 1.3, with our own scripts for the force constants", "known_error": "In our test of r²SCAN near 300 K on 44 crystals that are bonded in three dimensions, it lay typically 13% above single crystals' measured values and 50% above polycrystals', and one in ten was off by a factor of 2."}, "notes": ["The crystal is taken as perfectly ordered, and any mixing of its elements on one kind of site, as in a solid solution, would usually lower the conductivity, and greatly if their masses differ widely.", "The conductivity is a mean over directions, for the perfect lattice as it is at 0 K, whether or not that survives to this temperature.", "The force constants were fitted to the forces in 118 randomly displaced supercells, with Born charges found by perturbation theory in our DFT code with r²SCAN.", "The strongest bonds set the cubic forces' share, which says little of a loosely held atom.", "The carriers' medians are weighted by the heat that each mode carries, and that of the free path needn't be the product of the other two. These medians follow whichever modes still carry the heat, so more scattering can raise them.", "Branches are counted from the lowest at each wavevector.", "The phonons' mesh has 810 wavevectors, and a listed mode's share of the heat is that of all its equivalent wavevectors together. The modes nearest Γ also stand for the longer waves that the mesh misses, so their shares, and those of the lowest frequencies, depend on the mesh.", "Tunnelling between branches is in the conductivity, and is left out of the shares of the heat and of the medians.", "The 4f levels of Dy, which scatter phonons and hold heat in a real crystal, are left out.", "Wavevectors q are in the reciprocal axes of the conventional cell.", "Our tests of these vibrations against measurement had no crystal with a partly filled 4f shell in the core.", "The remaining notes are on the crystal's structure and ground state.", "Dy is calculated as trivalent, with its 4f electrons held in the core, so their moment and levels are left out. Its PAW file is pslibrary's, regenerated with an added f projector that was set by agreement with VASP.", "The gap in r²SCAN is usually too narrow, but the 4f levels that are left out, above all Pr's and Tb's, can really lie inside a wide gap, and make the real one narrower still."], "structure": {"origin_choice": 2, "cell": {"a": 5.02, "c": 11.179}, "sites": [["Dy", "4a", 0, 0.25, 0.125], ["V", "4b", 0, 0.25, 0.625], ["O", "16f", 0.145, 0.0039, 0.2945]], "relaxed_in": "r²SCAN", "starting_structure": "a calculated one from the Open Quantum Materials Database"}, "values": {"conductivity_W_per_m_K": 6.7, "conductivity_by_axis_W_per_m_K": {"a": 7.1, "b": 7.1, "c": 5.9}, "isotopically_pure_conductivity_W_per_m_K": 6.7, "conductivity_in_100_nm_grains_W_per_m_K": 4.5, "conductivity_by_axis_within_one_100_nm_grain_W_per_m_K": {"a": 4.8, "b": 4.8, "c": 4.0}, "frequency_below_which_heat_is_carried_in_100_nm_grains_cm-1": {"50%": 83, "90%": 293}, "percent_of_heat_by_the_lowest_three_branches_in_100_nm_grains": 64, "lattice_thermal_diffusivity_mm2_per_s": 2.6, "isochoric_heat_capacity_MJ_per_m3_K": 2.62, "heat_carriers": {"median_free_path_nm": 35, "median_speed_km_per_s": 3.0, "median_lifetime_ps": 9.4, "percent_of_heat_capacity_that_carries_half_the_heat": 0.94}, "frequency_below_which_heat_is_carried_cm-1": {"50%": 64, "90%": 232}, "percent_of_heat_by_frequency_cm-1": {"0 to 50": 38, "50 to 100": 35, "100 to 150": 10, "150 to 200": 4, "200 to 250": 4, "250 to 300": 3, "300 to 350": 2, "over 350": 5}, "percent_of_heat_by_branch": {"1": 28, "2": 25, "3": 22, "4": 3, "5": 3, "6": 3, "7 to 36": 16}, "modes_that_carry_the_most_heat": [{"branch": 3, "at": "q = (1/9, 0, 0)", "equivalent_wavevectors": 4, "frequency_cm-1": 47, "speed_km_per_s": 6.3, "lifetime_ps": 30, "percent_of_heat": 5.5}, {"branch": 2, "at": "q = (1/9, 0, 0)", "equivalent_wavevectors": 4, "frequency_cm-1": 24, "speed_km_per_s": 4.1, "lifetime_ps": 57, "percent_of_heat": 4.5}, {"branch": 1, "at": "q = (1/9, 0, 1/5)", "equivalent_wavevectors": 8, "frequency_cm-1": 29, "speed_km_per_s": 3.0, "lifetime_ps": 49, "percent_of_heat": 3.3}, {"branch": 3, "at": "q = (1/9, 0, 1/5)", "equivalent_wavevectors": 8, "frequency_cm-1": 57, "speed_km_per_s": 5.8, "lifetime_ps": 13, "percent_of_heat": 3.2}, {"branch": 3, "at": "q = (0, 0, 1/5)", "equivalent_wavevectors": 2, "frequency_cm-1": 35, "speed_km_per_s": 5.8, "lifetime_ps": 52, "percent_of_heat": 3.0}, {"branch": 1, "at": "q = (1/9, 1/9, 0)", "equivalent_wavevectors": 4, "frequency_cm-1": 32, "speed_km_per_s": 3.8, "lifetime_ps": 54, "percent_of_heat": 2.9}, {"branch": 2, "at": "q = (1/9, 0, 1/5)", "equivalent_wavevectors": 8, "frequency_cm-1": 32, "speed_km_per_s": 3.5, "lifetime_ps": 33, "percent_of_heat": 2.8}, {"branch": 1, "at": "q = (1/9, 1/9, 1/5)", "equivalent_wavevectors": 8, "frequency_cm-1": 34, "speed_km_per_s": 2.9, "lifetime_ps": 36, "percent_of_heat": 2.0}], "heat_capacity_weighted_anharmonic_linewidth_percent_of_frequency": 1.7, "cubic_forces_at_classical_thermal_displacements_percent_of_harmonic": 14, "four_phonon_percent_of_heat_carrying_phonons_scattering": 3, "tunnelling_percent_of_conductivity": 5}, "ground_state": {"method": "r²SCAN", "program": "our DFT code", "energy_above_hull_meV_per_atom": 22, "magnetic_order_without_4f_moments": "none"}, "notes_on_the_results": {"notes": ["The conductivity would be 3% higher without four-phonon scattering, and unchanged in the relaxation-time approximation.", "Our own correction for the longest sound waves, which phono3py's mesh samples poorly, gives 13% of the conductivity.", "The grains' walls are taken to scatter every phonon. The conductivity in grains includes 0.34 W/(m K) of tunnelling, which was calculated again with the walls' scattering added to the modes' widths. The values by axis within one grain include tunnelling.", "Tunnelling isn't calculated again for the mean values without four-phonon scattering and with one isotope of each element, but is held at 0.34 W/(m K).", "By the fitted force constants, the lowest optical mode at Γ is 117 cm⁻¹, moving the atoms mostly perpendicular to c, with 95% of its kinetic energy on Dy; and the lowest mode of the waves that double the cell, at the zone-boundary point q = (0, 0, 1), is 76 cm⁻¹, moving the atoms mostly perpendicular to c, with 73% of its kinetic energy on Dy, 14% on O and 14% on V. A mode can be low because its atoms are heavy, so these shares needn't show which atom is held most loosely.", "A separate calculation of its harmonic spectrum, by frozen waves, found no imaginary mode at its own wavevectors.", "The remaining notes are on the crystal's structure and ground state.", "The crystal lies 22 meV per atom above another structure of this formula, a measured one (COD 1526060) in space group I4_1/amd."]}, "run_times": {"this_property": ["Drawing of randomly displaced supercells: 2 s on 4 vCPUs (Intel Xeon).", "Our DFT code, r²SCAN single point, 24 runs (60 atoms): from 7 s to 25 s (both of those: 2×2×2 k-mesh) on 16 vCPUs (Intel Xeon), summing to 5.2 min.", "Our DFT code, r²SCAN single point, 98 runs: from 9 s (48 atoms, 6 k-points) to 41 s (60 atoms, 6 k-points) on 4 vCPUs, summing to 37 min.", "Our DFT code, r²SCAN DFPT permittivity and Born charges with their ground state (12 atoms, 75 k-points): 37 s on 16 vCPUs (Intel Xeon).", "phono3py and FourPhonon, phonon Boltzmann transport with three-phonon scattering and randomly sampled four-phonon processes, after a fit of force constants to given forces (12 atoms, 810 three-phonon q-points): 3.1 min on 16 vCPUs (Intel Xeon).", "Together these used 4.9 vCPU-hours."]}}